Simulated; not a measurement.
{"formula": "AgFeOSe", "space_group": "P4/nmm", "property": "a calculation that gave no result", "of": {"calculation": "magnetocrystalline anisotropy", "settings": {"functional": "r2SCAN", "self-consistent": false}}, "method": {"name": "magnetocrystalline anisotropy, for the crystal as relaxed in r²SCAN", "program": "dft"}, "notes": ["The remaining notes are on the crystal's structure and ground state.", "r²SCAN can choose the wrong magnetic order, or give one to a crystal that really has none."], "caution": "The crystal's structure or ground state is in some doubt; see the notes after the results.", "structure": {"origin_choice": 2, "cell": {"a": 3.813, "c": 9.371}, "sites": [["Ag", "2c", 0.25, 0.25, 0.3593], ["Fe", "2c", 0.25, 0.25, 0.9295], ["O", "2a", 0.75, 0.25, 0], ["Se", "2c", 0.25, 0.25, 0.6772]], "relaxed_in": "r²SCAN", "starting_structure": "a calculated one from the Open Quantum Materials Database"}, "ground_state": {"method": "r²SCAN", "program": "dft", "energy_above_hull_meV_per_atom": 63, "magnetic_order": "antiferromagnetic"}, "notes_on_the_results": {"notes": ["The anisotropy is not settled, since the spins' response to spin–orbit coupling comes out unstable. An unstable response may be the method's fault, or the calculated collinear order may be no minimum.", "The remaining notes are on the crystal's structure and ground state.", "The crystal's relaxation began in space group Aem2 with 8 atoms in the primitive cell, and ended within 0.03 Å of the higher symmetry of space group P4/nmm.", "Without a U, the gap in r²SCAN of a compound with moments on an open d shell can be several times too narrow."]}, "run_times": {"this_calculation": ["r²SCAN single point with force-theorem magnetic anisotropy, stopped by an error, 3 runs (16 atoms, 144 k-points, spin-polarised): 1.8 to 2.5 min each on 16 vCPUs (AMD EPYC), summing to 6.3 min."]}}